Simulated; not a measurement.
{"formula": "AgBi4F13", "space_group": "I-4", "property": "spin–orbit splittings at the band edges", "method": {"name": "r²SCAN with spin–orbit coupling", "program": "dft", "known_error": "In our tests on 11 semiconductors with no atom heavier than tellurium, r²SCAN's split-off energies were typically 5% under the measured ones (in Carrier and Wei, arXiv:cond-mat/0403409), while its gaps are usually too narrow, and its spin splittings have had only one test against measurement (Sakano et al., arXiv:1205.3005)."}, "notes": ["The bands, and so the gap, were made self-consistent with spin–orbit coupling, with no atom moved.", "Coordinates of k are in the reciprocal axes of the conventional cell.", "The remaining notes are on the crystal's structure and ground state.", "r²SCAN puts Cu's and Ag's filled d levels too high, so such a compound's gap is typically 1 to 2 eV too narrow, and can close.", "With spin–orbit coupling a gap in r²SCAN is usually too narrow, so it needn't be nearer the real one than the gap without."], "values": {"r²SCAN_gap_without_the_coupling_eV": 4.33, "r²SCAN_gap_with_the_coupling_eV": 3.49, "valence_top_at": "near k = (0.83, 0.17, 0)", "conduction_bottom_at": "near k = (0.79, 0.17, 0.33)", "valence_spin_splitting_meV": 5, "valence_spin_splitting_coefficient_α_eV_Å": "under 0.05", "conduction_spin_splitting_meV": 94}, "structure": {"cell": {"a": 9.093, "c": 6.043}, "sites": [["Ag", "2a", 0, 0, 0], ["Bi", "8g", 0.0618, 0.2976, 0.5095], ["F", "2c", 0, 0.5, 0.25], ["F", "8g", 0.0665, 0.3588, 0.8935], ["F", "8g", 0.0834, 0.8588, 0.6871], ["F", "8g", 0.1204, 0.7704, 0.2765]], "relaxed_in": "r²SCAN", "starting_structure": "a guess, made by putting other elements into another crystal's structure, and relaxing or resizing it with learned potentials"}, "ground_state": {"method": "r²SCAN", "program": "dft", "energy_above_hull_meV_per_atom": 0, "magnetic_order": "none"}, "notes_on_the_results": {"notes": ["Without the coupling, the valence edge at the zone-boundary point k = (0.5, 0.5, 0) has three levels within 298 meV. With it, the second pair of levels there lies 84 meV lower than the first, and the third 366 meV lower. The closest fit to one threefold level has a split-off energy of 160 meV. That doesn't count as a value, since without the coupling another level lies only 70 meV beyond them, and may be among those pairs.", "Without the coupling, the conduction edge isn't a threefold level that lies clear of the other bands, so it gets no split-off energy.", "Spins at the valence edge: the band's two branches lie 4.9 meV apart. The edge lies 0.163 Å⁻¹ from the zone-boundary point k = (1, 0, 0), where time reversal makes them meet, and 2.3 meV higher than the band there. Near that point they have no splitting that is linear in k, or one with a coefficient under 0.05 eV Å. The fit gives about 0.018, which is too small to be resolved here.", "Spins at the conduction edge: the band's two branches lie 94 meV apart. The edge is a valley away from the k-points at which time reversal makes them meet, so it has no linear coefficient. Of such points the band comes nearest to the edge at the zone-boundary point k = (0.5, 0, 0.5), 50 meV higher, near which its branches part by 2αk, with α of 0.37 eV Å roughly along [1 −2 3], 0.20 roughly along [0 2 3], and 0.10 at right angles to both."]}, "run_times": {"this_property": ["r²SCAN+SOC single point with band energies (18 atoms, 45 k-points, with a search for the band edges over many further k-points): 52 s on 16 vCPUs (AMD EPYC)."]}}